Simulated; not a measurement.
{"title": "On bare NiO(100), one Ni atom takes 2 Cl and then 2 NMe₃", "sort": "ligand addition", "process": "A model of a step in thermal atomic layer etching. Materials and reagents are varied systematically, so this pair needn't be a known or workable etch.", "surface": "bare NiO(100). The reacting atom is one of the top Ni atoms, chosen for its low coordination. It starts with 5 O as neighbours.", "notation": "Each energy is that of its equation's right side less the left, so it's negative where energy is released. What isn't in square brackets is a gas. NMe₃ is trimethylamine.", "series": [{"series": "On oxides, a metal atom takes 2 Cl and then 2 NMe₃", "what_changes": "the surface", "here": "bare NiO(100)"}, {"series": "On the (100) face of a rock-salt oxide, a metal atom takes 2 Cl and then 2 NMe₃", "what_changes": "the compound", "here": "NiO"}, {"series": "On bare NiO(100), one Ni atom takes 2 Cl and then 2 of a neutral base", "what_changes": "the ligand", "here": "NMe₃"}, {"series": "On bare NiO(100), one Ni atom takes 2 Cl and then one NMe₃ after another", "what_changes": "their number", "here": 2}], "method": {"slab": "The slab was cut from the crystal, at r²SCAN+rVV10's lattice, as a stoichiometric and nonpolar one whose ending the learned potential PET-MAD chose. Both its sides were relaxed in r²SCAN+rVV10 before its lowest atoms were held. Its ions start in high spin, in an antiferromagnetic order. The searches for lower electronic states keep that order, and no Hubbard U is used. For this record DFT relaxed all but the 64 held atoms of the slab's 160 (Ni₈₀O₈₀), in a periodic cell of 11.75 by 12.08 Å at 76° (1.38 nm²) that is 27.5 Å high.", "dft": "Plane-wave PAW DFT in our DFT code, with a cutoff of 570 eV (around which the plane waves fade out), the Γ point alone, Gaussian smearing of 0.02 eV and a dipole correction. Each gas is one molecule in a box, at the same cutoff. Structures were converged on r²SCAN+rVV10's own forces, to 0.03 eV/Å unless a doubt says otherwise, by our optimiser, in which a learned potential only chooses the next point. Each energy is then a single point with a search for lower electronic states, magnetic ones included. The values in HSE06-D3(BJ), rev-vdW-DF2, RPBE and ωB97M-V are such single points on r²SCAN+rVV10's structures, and not those methods' own minima or saddles. RPBE has no dispersion term, so can put a state that dispersion binds, as it does a large adsorbed molecule, far too high.", "search": "Each changed surface was searched with the potential PET-MAD-S 1.6, learned from r²SCAN without spin, with D3(BJ) added, in 480 to 720 relaxations from random starts, short hot dynamics, ligands placed anew, hops of anions and hops of protons. That potential was shown Mg in place of Ni, and Zn for the reacting atom. The lowest forms were then annealed and ranked again by a second learned potential, for further starts. Only forms in which every ligand is whole and bonded to the reacting atom, and no other metal atom has moved by over 1.6 Å, were counted. Those counts include a deeper search, from new starts and with more moves of anions, for the surface with 2 Cl and 1 NMe₃ on its Ni atom and 2 H on its O atoms, the surface with 2 Cl and 2 NMe₃ on its Ni atom and 2 H on its O atoms and the surface without its Ni atom and with 2 H in its place. Some of its starts had the Cl and OH where other ligands' searches had put them. The vacancy was also searched without the limit on moves, which gained 0.1 eV at most. Molecules' shapes and spins were searched with the learned potential OrbMol-v2. DFT relaxed the lowest one or few of each, and its own lowest is given. A lower form may exist.", "crystal": "The bulk crystal is NiO in the space group Fm-3m, relaxed in r²SCAN+rVV10, with a 8×8×8 mesh of k-points. It starts as an antiferromagnet, and its largest moment in μB ends at 1.7 in HSE06-D3(BJ), 1.4 in RPBE, 1.3 in rev-vdW-DF2, 1.6 in r²SCAN+rVV10 and 1.7 in ωB97M-V."}, "known_errors": ["This sort of step hasn't been checked against measurements on surfaces.", "A search with twice the effort and another seed led DFT to a form of one of the changed surfaces over 0.1 eV lower in 11 of 46 repeated cases (by up to 1.33 eV). Those repeats were made without any deeper search. On halides, slabs with 1.5 to 2.1 times the atoms changed 12 cases' energies by 0.076 eV on average (2.1% of their mean size), and by at most 0.22. VASP, on the same structures and where it found the same total moments, changed 26 cases' energies by 0.035 eV on average (1.3% of their mean size), and by at most 0.18. A finer k-mesh changed 24 cases' energies by 0.007 eV on average (0.2% of their mean size), and by at most 0.08.", "With two or more ligands on the atom, one search alone can miss a far lower form. ", "Molecules and crystals passed our check of the changes between like cases, against measured or tabulated enthalpies, which include the vibrations that these energies lack. r²SCAN+rVV10's mean errors, with their shares of the enthalpies' mean size, were 0.17 eV (5%) for 19 sublimations of halides, 0.10 eV (9%) for 13 gaseous dimers and adducts, 0.31 eV (33%) for 9 gas reactions that each exchange two to four F for Cl (half of it from InF₃ alone) and 0.33 eV (35%) for 4 reactions that form gaseous acetylacetonates. In the first two groups its values mostly lie above the enthalpies. On r²SCAN+rVV10's structures the four shares were 4, 8, 50 and 52% in HSE06-D3(BJ); 11, 10, 39 and 46% in rev-vdW-DF2; 43, 42, 41 and 53% in RPBE; 4, 5, 35 and 24% in ωB97M-V.", "Energies are electronic ones, extrapolated to no smearing, with no zero-point, thermal or entropy terms and no spin–orbit coupling. They hold for this slab and coverage, and the slab's size wasn't varied for this case.", "These are differences between minima. No barrier was calculated, nor any decomposition of the ligands, and each gas is the one written molecule, though some would condense or form larger ones."], "values": [{"quantity": "energy to take up the last ligand", "definition": "[the surface with 2 Cl and 1 NMe₃ on its Ni atom and 2 H on its O atoms] + NMe₃ → [the surface with 2 Cl and 2 NMe₃ on its Ni atom and 2 H on its O atoms]", "eV": {"r²SCAN+rVV10": -0.37, "HSE06-D3(BJ)": -0.3, "rev-vdW-DF2": -0.29, "RPBE": 0.4}, "agreement": "The 3 methods with dispersion agree on the sign, and span 0.08 eV, or 22% of r²SCAN+rVV10's value. RPBE, without dispersion, has the opposite sign to r²SCAN+rVV10."}, {"quantity": "energy for the atom to leave with its ligands", "definition": "[the surface with 2 Cl and 2 NMe₃ on its Ni atom and 2 H on its O atoms] → [the surface without its Ni atom and with 2 H in its place] + NiCl₂(NMe₃)₂", "eV": {"r²SCAN+rVV10": 2.07, "HSE06-D3(BJ)": 2.07, "rev-vdW-DF2": 1.73, "RPBE": -0.27}, "agreement": "The 3 methods with dispersion agree on the sign, and span 0.34 eV, or 16% of r²SCAN+rVV10's value. RPBE, without dispersion, has the opposite sign to r²SCAN+rVV10."}, {"quantity": "energy of the whole removal from this site", "definition": "[the starting surface] + 2 HCl + 2 NMe₃ → [the surface without its Ni atom and with 2 H in its place] + NiCl₂(NMe₃)₂", "eV": {"r²SCAN+rVV10": -2.03, "HSE06-D3(BJ)": -1.84, "rev-vdW-DF2": -1.97, "RPBE": -1.23, "ωB97M-V": -1.87}, "agreement": "The 4 methods with dispersion agree on the sign, and span 0.19 eV, or 9% of r²SCAN+rVV10's value. RPBE, without dispersion, has the same sign as r²SCAN+rVV10."}, {"quantity": "energy of the whole removal from the bulk crystal", "definition": "[one Ni atom's share of the bulk crystal] + 2 HCl + 2 NMe₃ → NiCl₂(NMe₃)₂ + H₂O", "eV": {"r²SCAN+rVV10": -1.61, "HSE06-D3(BJ)": -1.63, "rev-vdW-DF2": -1.64, "RPBE": -1.53, "ωB97M-V": -1.62}, "agreement": "The 4 methods with dispersion agree on the sign, and span 0.03 eV, or 2% of r²SCAN+rVV10's value. RPBE, without dispersion, has the same sign as r²SCAN+rVV10."}], "notes": ["With 2 Cl and 2 NMe₃, a form with a ligand on a neighbouring atom may lie lower.", "With 2 Cl and 2 NMe₃, the Ni atom has moved 3.2 Å from its site, and is already partly removed.", "HSE06-D3(BJ)'s values are less sure, since the program warned of the starting surface, the surface with 2 Cl and 1 NMe₃ on its Ni atom and 2 H on its O atoms, the surface with 2 Cl and 2 NMe₃ on its Ni atom and 2 H on its O atoms and the surface without its Ni atom and with 2 H in its place (dispersion reference change).", "D3's coefficients for Ni switch near these structures, by a step of about 0.08 eV for each such atom, so HSE06-D3(BJ)'s values, and any that build on them, are less sure."], "states": {"about": "All of these are r²SCAN+rVV10's, unless a key names another method. An atom's number is its place in the cell, and a bonded neighbour is any atom within about 1.3 times the sum of the covalent radii. Atoms' moments are Hirshfeld's. A slab's gap and edges are those of the whole thin slab at its k-points, surface states and underside included, so they aren't the material's own. Where a molecule has no bound empty level, its LUMO is a state of its box. The dipole is the whole cell's, and is positive where its positive end is on top. Numbers differ from state to state. Positions are those of the reacting atom, its ligands and their bonded neighbours, or of the atoms around a vacancy, with the vacuum along +z.", "each": [{"state": "the starting surface", "formula": "Ni₈₀O₈₀", "bonded_neighbours_Å": {"Ni76": "O123 2.05, O131 2.07, O142 2.07, O139 2.08, O138 2.08"}, "bonds_that_tie_it_to_the_surface_Å": {"Ni76": [2.05, 2.07, 2.07, 2.08, 2.08]}, "bader_charges_e": {"Ni76": 1.24}, "moments_muB": {"cell": 0.0, "Ni76": -1.6, "sizes on the other Ni": "1.55 to 1.60"}, "gap_eV": {"r²SCAN+rVV10": 1.92, "HSE06-D3(BJ)": 3.71}, "band_edges_from_the_vacuum_eV": {"r²SCAN+rVV10": {"highest_filled": -4.81, "lowest_empty": -2.89}, "HSE06-D3(BJ)": {"highest_filled": -5.58, "lowest_empty": -1.87}}, "dipole_e_Å": 0.0, "positions_Å": "Ni76 4.41 7.27 14.25; O123 4.41 7.30 12.20; O131 2.94 5.81 14.26; O138 2.94 8.74 14.26; O139 5.88 8.74 14.26; O142 5.88 5.81 14.26"}, {"state": "the surface with 2 Cl and 1 NMe₃ on its Ni atom and 2 H on its O atoms", "formula": "Ni₈₀C₃H₁₁NO₈₀Cl₂", "other_starts_relaxed_by_dft_lie_higher_by_eV": [0.18, 0.18, 0.41], "bonded_neighbours_Å": {"Ni76": "O131 2.05, O138 2.07, N165 2.12, Cl161 2.45, Cl163 2.46", "H162": "O142 0.98", "H164": "O139 0.98"}, "bonds_that_tie_it_to_the_surface_Å": {"Ni76": [2.05, 2.07]}, "ligands'_bonds_to_metal_atoms_Å": ["Cl: Cl161–Ni54 2.48, Cl161–Ni76 2.45", "Cl: Cl163–Ni71 2.48, Cl163–Ni76 2.46", "NMe₃: N165–Ni76 2.12"], "rise_from_its_starting_place_Å": 1.42, "bader_charges_e": {"Ni76": 1.14, "Cl161": -0.66, "Cl163": -0.67, "N165": -1.03, "sum over the ligands": -1.2}, "moments_muB": {"cell": 0.0, "Ni76": -1.59, "sizes on the other Ni": "1.54 to 1.61"}, "gap_eV": {"r²SCAN+rVV10": 1.46, "HSE06-D3(BJ)": 3.45}, "dipole_e_Å": 0.08}, {"state": "the surface with 2 Cl and 2 NMe₃ on its Ni atom and 2 H on its O atoms", "formula": "Ni₈₀C₆H₂₀N₂O₈₀Cl₂", "other_starts_relaxed_by_dft_lie_higher_by_eV": [0.0, 0.48, 0.63], "bonded_neighbours_Å": {"Ni76": "O131 2.05, N165 2.22, N178 2.22, Cl164 2.33, Cl161 2.33", "H162": "O142 0.97", "H163": "O138 0.97"}, "bonds_that_tie_it_to_the_surface_Å": {"Ni76": [2.05]}, "ligands'_bonds_to_metal_atoms_Å": ["Cl: Cl161–Ni54 2.32, Cl161–Ni76 2.33", "Cl: Cl164–Ni66 2.31, Cl164–Ni76 2.33", "NMe₃: N165–Ni76 2.22", "NMe₃: N178–Ni76 2.22"], "rise_from_its_starting_place_Å": 2.43, "bader_charges_e": {"Ni76": 1.12, "Cl161": -0.65, "Cl164": -0.65, "N165": -1.03, "N178": -1.03, "sum over the ligands": -1.11}, "moments_muB": {"cell": 0.0, "Ni76": -1.58, "sizes on the other Ni": "1.54 to 1.61"}, "gap_eV": {"r²SCAN+rVV10": 1.11, "HSE06-D3(BJ)": 3.1}, "band_edges_from_the_vacuum_eV": {"r²SCAN+rVV10": {"highest_filled": -3.67, "lowest_empty": -2.56}, "HSE06-D3(BJ)": {"highest_filled": -4.54, "lowest_empty": -1.43}}, "dipole_e_Å": 0.81, "positions_Å": "Ni54 4.37 4.23 14.34; Ni66 1.34 7.24 14.34; Ni76 2.95 5.82 16.68; O131 2.83 5.71 14.64; O138 2.98 8.86 14.27; O142 5.98 5.86 14.25; Cl161 4.60 4.17 16.66; H162 5.25 6.31 14.70; H163 3.39 8.12 14.74; Cl164 1.29 7.46 16.65; N165 4.25 7.05 18.00; C166 3.65 8.31 18.46; C167 4.70 6.30 19.18; C168 5.44 7.39 17.18; H169 2.75 8.11 19.03; H170 3.37 8.92 17.60; H171 4.37 8.86 19.08; H172 3.85 6.10 19.83; H173 5.43 6.89 19.74; H174 5.15 5.36 18.87; H175 5.94 6.47 16.88; H176 6.13 8.01 17.77; H177 5.15 7.95 16.29; N178 1.72 4.64 18.11; C179 1.02 5.43 19.13; C180 0.73 4.08 17.18; C181 2.40 3.52 18.79; H182 0.46 6.24 18.65; H183 1.74 5.86 19.83; H184 0.33 4.79 19.69; H185 -0.01 3.47 17.71; H186 1.25 3.42 16.47; H187 0.23 4.88 16.65; H188 1.66 2.96 19.38; H189 3.17 3.90 19.46; H190 2.86 2.87 18.06"}, {"state": "NMe₃", "formula": "C₃H₉N", "bader_charges_e": {"N1": -1.03}}, {"state": "the surface without its Ni atom and with 2 H in its place", "formula": "Ni₇₉H₂O₈₀", "other_starts_relaxed_by_dft_lie_higher_by_eV": [0.19], "bonded_neighbours_Å": {"H160": "O138 0.97", "H161": "O130 0.97", "O130": "H161 0.97, Ni52 2.09, Ni53 2.14, Ni66 2.16, Ni54 2.16", "O138": "H160 0.97, Ni73 2.09, Ni72 2.13, Ni71 2.15, Ni77 2.18", "O122": "Ni45 1.98, Ni52 2.02, Ni73 2.02, Ni70 2.05, Ni76 2.05", "O141": "Ni59 1.97, Ni77 2.04, Ni70 2.04, Ni54 2.04", "O137": "Ni78 1.96, Ni71 2.04, Ni76 2.04, Ni66 2.04"}, "moments_muB": {"cell": 2.0, "sizes on the other Ni": "1.54 to 1.61"}, "gap_eV": {"r²SCAN+rVV10": 1.74, "HSE06-D3(BJ)": 3.6}, "dipole_e_Å": 0.1, "positions_Å": "O122 4.41 7.29 12.10; O130 2.94 5.82 14.30; O137 2.82 8.86 14.29; O138 5.87 8.75 14.29; O141 5.99 5.70 14.28; H160 5.27 8.11 14.70; H161 3.56 6.43 14.72"}, {"state": "NiCl₂(NMe₃)₂", "formula": "NiC₆H₁₈N₂Cl₂", "other_starts_relaxed_by_dft_lie_higher_by_eV": [0.57], "bonded_neighbours_Å": {"Ni1": "N4 2.06, N17 2.06, Cl3 2.21, Cl2 2.21"}, "bader_charges_e": {"Ni1": 1.09, "Cl2": -0.69, "Cl3": -0.69, "N4": -1.04, "N17": -1.04}, "moments_muB": {"molecule": 2.0, "Ni1": 1.63}, "homo_lumo_gap_eV": {"r²SCAN+rVV10": 2.22, "HSE06-D3(BJ)": 4.39}, "positions_Å": "Ni1 7.68 10.04 8.78; Cl2 6.35 9.62 7.06; Cl3 7.51 10.55 10.92; N4 8.79 8.31 8.86; C5 9.91 8.37 9.81; C6 9.28 7.87 7.54; C7 7.80 7.33 9.36; H8 10.37 7.38 9.92; H9 10.67 9.07 9.43; H10 9.55 8.73 10.77; H11 9.72 6.86 7.62; H12 8.45 7.86 6.84; H13 10.05 8.55 7.19; H14 8.26 6.34 9.46; H15 6.97 7.28 8.65; H16 7.43 7.66 10.33; N17 8.76 11.64 8.06; C18 7.77 12.73 8.13; C19 9.92 11.98 8.91; C20 9.20 11.47 6.67; H21 7.44 12.85 9.16; H22 6.91 12.47 7.51; H23 8.21 13.66 7.77; H24 9.59 12.06 9.94; H25 10.36 12.93 8.58; H26 10.67 11.20 8.83; H27 9.96 10.69 6.61; H28 9.63 12.41 6.29; H29 8.35 11.18 6.05"}, {"state": "HCl", "formula": "HCl", "bonded_neighbours_Å": {"H1": "Cl2 1.28"}, "bader_charges_e": {"H1": 0.29, "Cl2": -0.29}}, {"state": "H₂O", "formula": "H₂O", "bonded_neighbours_Å": {"H1": "O2 0.96"}, "bader_charges_e": {"H1": 0.57, "O2": -1.14}}]}, "run_times": ["r²SCAN+rVV10 relaxation in our DFT code, with the learned potential PET-MAD choosing the steps, 14 runs (160 to 190 atoms): 328 to 1,104 s each on 16 vCPUs (AMD EPYC).", "r²SCAN+rVV10 single point in our DFT code, with a search for lower electronic states, 14 runs (160 to 190 atoms): 174 to 314 s each on 16 vCPUs (AMD EPYC).", "search for low forms with the learned potential PET-MAD and D3(BJ), 24 runs (161 to 190 atoms): 1,103 to 4,625 s each on 16 vCPUs (AMD EPYC, Intel Xeon).", "search for low forms with the learned potential PET-MAD and D3(BJ) (160 atoms): 2,071 s on 32 vCPUs (AMD EPYC).", "rev-vdW-DF2 single point in our DFT code, with a search for lower electronic states, 5 runs (160 to 190 atoms): 80 to 144 s each on 16 vCPUs (AMD EPYC).", "RPBE single point in our DFT code, with a search for lower electronic states, 5 runs (160 to 190 atoms): 66 to 131 s each on 16 vCPUs (AMD EPYC).", "HSE06-D3(BJ) single point in our DFT code, with a search for lower electronic states, 4 runs (160 to 190 atoms): 31 to 46 s each on one H200.", "ωB97M-V single point in our DFT code, with a search for lower electronic states, 3 runs (160 to 177 atoms): 80 to 96 s each on one H200.", "anneals by molecular dynamics, and relaxations with a learned potential, and not DFT, 4 runs (161 to 190 atoms): 61 to 148 s each on one shared H100.", "search for a molecule's low forms with the learned potential OrbMol-v2, 4 runs (2 to 29 atoms): 8 to 210 s each on 8 vCPUs (AMD EPYC).", "r²SCAN+rVV10 relaxation of a molecule in our DFT code, with the learned potential OrbMol-v2 choosing the steps, 5 runs (2 to 29 atoms): 13 to 145 s each on 16 vCPUs (AMD EPYC).", "r²SCAN+rVV10 single point of a molecule in our DFT code, with a search for lower electronic states, 3 runs (2 to 13 atoms): 32 to 40 s each on 8 vCPUs (AMD EPYC).", "rev-vdW-DF2 single point of a molecule in our DFT code, with a search for lower electronic states, 3 runs (2 to 13 atoms): 18 to 22 s each on 8 vCPUs (AMD EPYC).", "RPBE single point of a molecule in our DFT code, with a search for lower electronic states, 3 runs (2 to 13 atoms): 9 to 11 s each on 8 vCPUs (AMD EPYC).", "HSE06-D3(BJ) single point of a molecule in our DFT code, with a search for lower electronic states, 3 runs (2 to 13 atoms): 17 to 30 s each on 8 vCPUs (AMD EPYC).", "ωB97M-V single point of a molecule in our DFT code, with a search for lower electronic states, 3 runs (2 to 13 atoms): 60 to 89 s each on 8 vCPUs (AMD EPYC).", "HSE06-D3(BJ) single point in our DFT code, with a search for lower electronic states (161 atoms): 36 s on one H100.", "r²SCAN+rVV10 single point of a molecule in our DFT code, with a search for lower electronic states, 2 runs (29 atoms): 98 to 183 s each on 16 vCPUs (AMD EPYC).", "rev-vdW-DF2 single point of a molecule in our DFT code, with a search for lower electronic states (29 atoms): 69 s on 16 vCPUs (AMD EPYC).", "RPBE single point of a molecule in our DFT code, with a search for lower electronic states (29 atoms): 37 s on 16 vCPUs (AMD EPYC).", "HSE06-D3(BJ) single point of a molecule in our DFT code, with a search for lower electronic states (29 atoms): 18 s on one H100.", "ωB97M-V single point of a molecule in our DFT code, with a search for lower electronic states (29 atoms): 45 s on one H200.", "ωB97M-V single point in our DFT code, with a search for lower electronic states (161 atoms): 92 s on one H100.", "r²SCAN+rVV10 single point of the bulk crystal in our DFT code, with a search for lower electronic states (4 atoms): 8 s on 16 vCPUs (AMD EPYC).", "rev-vdW-DF2 single point of the bulk crystal in our DFT code, with a search for lower electronic states (4 atoms): 5 s on 16 vCPUs (AMD EPYC).", "RPBE single point of the bulk crystal in our DFT code, with a search for lower electronic states (4 atoms): 6 s on 16 vCPUs (AMD EPYC).", "HSE06-D3(BJ) single point of the bulk crystal in our DFT code, with a search for lower electronic states (4 atoms): 15 s on one H100.", "ωB97M-V single point of the bulk crystal in our DFT code, with a search for lower electronic states (4 atoms): 19 s on one H100."]}